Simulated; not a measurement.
{"title": "A matched pair for the selective deposition of HfO₂: Hf(OtBu)₄, with BuPO₃H₂ as the inhibitor, on Cu(111) and on SiO₂", "precursor": "Hf(OtBu)₄ [tetrakis(tert-butoxo)hafnium]", "inhibitor": "BuPO₃H₂ [butylphosphonic acid]", "co-reactant": "H₂O [water]", "series": ["Selective deposition: each precursor, after BuPO₃H₂ [butylphosphonic acid], on two surfaces. The first is bare Cu(111), and the second is amorphous SiO₂ with 4.1 OH per nm²", "Selective deposition: Hf(OtBu)₄ [tetrakis(tert-butoxo)hafnium], after each inhibitor, on two surfaces. The first is bare Cu(111), and the second is amorphous SiO₂ with 4.1 OH per nm²"], "method": "Plane-wave PAW DFT, on periodic slabs. Learned potentials quenched any glass and proposed the poses and paths, and r²SCAN+rVV10 refined the lowest, so it gives the structures, bond lengths and charges. The other functionals' energies are single points on those structures, with hybrids only where the slab has a gap. A lower pose or path may exist, and only a few sorts of first reaction were searched. On a layer those were up to three sorts at what is left of the surface, and one attack on the inhibitor.", "known_errors": "Such calculations failed our test of whether they predict a measured selectivity. A kinetic rule, which we fixed beforehand, turned their energies into a call of growth on one surface, on the other, or with no selectivity. It was right for 22 of 50 published cases (44%), where always saying “no selectivity” is right for 25. Of the 25 selective cases it got 6 and had 3 backwards, and it called 9 of the other 25 selective. Where all the functionals agreed it was right for 19 of 38. On 24 further cases it got 11, as does that same guess. This tests the slabs, the energies and that rule together, and says nothing of any one energy's accuracy. The simpler comparisons of rates that are given here weren't tested themselves, and neither they nor the methods' agreement should be read as a forecast of whether or where a film grows. Each surface is one small, ideal patch, which is taken to stay as it is. A rate is that of the most reactive site that was found, however scarce, so a face with few such sites can seem as reactive as one with many. Steps, grain boundaries, dirt, later reactions, the precursor's decomposition in the gas and the growth of nuclei are left out, so a ratio of first steps' rates isn't a film's selectivity. This method's transition states missed our check against measurements: r²SCAN+rVV10 put 18 of 19, mostly of small molecules on silicon and metals, lower against the gas than experiments do, and was off by 0.38 eV on average (76% of their mean size, or 3.7 decades in a rate at 250 °C), and rev-vdW-DF2 by 0.30 eV (59%). A second check judged r²SCAN+rVV10's mean errors by pass marks that we fixed beforehand. Its measurements are mostly of small molecules, and its desorptions mostly of weakly bound ones, near 200 K. The 55 free-energy barriers to desorption from metals were 22% off, mostly too high, which passes, but is no better than guessing one value for all (rev-vdW-DF2 was 30% off, mostly too low, and misses). Without Au and Ag r²SCAN+rVV10's error is 32%, which would miss. The 31 on bare oxides and graphite were 18% off, which passes (rev-vdW-DF2 was 29% off, and misses). The 20 prefactors of desorption were 1.5 decades off, mostly too high, which only just passes, but is no better than guessing one value for all. The 16 free-energy barriers to a first reaction on metals were 26% off, mostly too low, which misses (rev-vdW-DF2 was 26% off, mostly too low, and misses). The 14 free-energy barriers to a layer's decomposition on metals were 51% off, mostly too high, which misses, and is no better than guessing one value for all (rev-vdW-DF2 was 50% off, and misses). The worst was four times too high, in a perfect layer that left its fragments no free site, and 3 more layers gave no value. The 10 chances that a precursor reacts at a collision were 4.2 decades off, too high in 8, which misses, and is no better than guessing one value for all (rev-vdW-DF2 was 4.0 decades off, too high in 8, and misses). About half of those references are our estimates from the dose that saturates a face, whereas the calculation is for its best site. The 12 chances that H₂ or CH₄ reacts at a collision with a metal were 1.6 decades off, too high in 12, which passes (rev-vdW-DF2 was 1.0 decades off, too high in 10, and passes). The 43 full layers' densities were 27% off, which misses. On metals the outcome was right for 42 of 43 molecules that react on heating, and 18 of 27 that leave whole, which misses. Another 5 of its slowest cases hadn't ended. No rate was checked for a precursor of Mo, Ru or Hf, on a native oxide, or for any precursor on a layer. The SiO₂ slab isn't in its lowest form. The values here count from the slab as it was prepared, unless they say otherwise.", "definitions": "Energies are electronic ones, in eV, with no zero-point term. A binding energy, a top and a reaction energy count from the surface and the molecule apart, and are negative where they lie lower. A reaction's top is its highest saddle, or what stands in for one, and its products may lie higher still. Its barrier is that top above the whole molecule's bound state, as it's given. No barrier was searched between that state and the gas or a path's start, so the desorption barrier is taken as the binding's size. A reaction's values are those of the site where its path was followed, and its product may lie lower at another. A table of the fastest reaction's rates takes each method's own fastest at each temperature. But on a layer each reaction's way in from the gas was followed too, and gives the top where it's the harder step. A layer's loss counts from the intact layer, with any co-reactant apart. It's that of one of the better-held molecules, so a weaker one may go sooner, and the last ones later. A method that has no value for it is given r²SCAN+rVV10's in the fates. Those and the uptakes are a freshly dosed layer's, before any co-reactant. A star marks what is bound to the surface, and ·H a molecule or ligand that has taken up a hydrogen.", "rates": {"about": "Rates are by transition-state theory, from each named method's energies on r²SCAN+rVV10's structures, with a value for each temperature. The spread is the range of the methods' logarithms. rev-vdW-DF2 and optB88-vdW are close kin, so their agreement shows little. Gases are ideal, with their translation, rigid rotation, symmetry number and spin. Calculated vibrations are r²SCAN+rVV10's harmonic ones, of the whole molecule and of the surface's light atoms that it engages. A small imaginary one counts as real, and any under 50 cm⁻¹ is raised to that. Estimated vibrations come from a rule of ours, which turns a gas's rigid motions into soft vibrations and is fitted to calculated ones, so their prefactors are only typical ones. On 919 calculated states, most of them outside that fit, it misses the free energy's thermal part by 12% on average (about 13-fold in a rate at 280 °C), and by far more with bulky ligands, so it's shifted to match a like calculated state where there is one. For a bulky precursor that is bonded or reacting on an insulator's layer, that shift instead comes from fits of ours to how tightly its structure is held, made on about 4,000 calculated states. With each face left out in turn, they miss those states' thermal part by 5% on average (about threefold in a rate at 250 °C). They're less sure in the most crowded states, and at a top that is no saddle. On a conductor's layer the same fits are used, and are less sure, since they were made on insulators. They're corrected there by half of their mean miss on the clean face, for that precursor or else for others. Every site is taken to cover 0.2 nm², to match the calculated one, to ignore its neighbours and to trap each molecule that strikes it while it's empty. Desorption follows from that by detailed balance. “At once” marks a constant over kT/h, about 10¹³ s⁻¹, where this theory fails and no spread is given. A reaction's rate is how fast an unreacted site is converted for good, if that were its only reaction. A product can fall back until its by-product leaves, or until a further step uses it up, which is assumed to take a second. Only the time that a site spends unreacted is counted, so a rate can exceed that step's. A reaction with no barrier, whose product lies below the bound molecule, is taken straight from the gas, with no wait as that molecule, so its rate is an upper limit. A layer's group that leaves as a molecule counts as lost only once it's in the gas. An H atom that splits off an arriving molecule on a metal is assumed not to return. The rate includes the wait for a molecule, so it can't exceed the collisions, and methods that all reach that limit may still differ on the barrier. Tunnelling, other conformers and a weakly bound molecule's free gliding are left out, so the spread isn't the whole error. These are single steps on an ideal face, and not rates of growth.", "celsius": [150, 250, 350], "pressures_Pa": {"precursor": 10, "inhibitor": 100, "co-reactant": 100}}, "surfaces": {"Cu(111)": {"is": "bare Cu(111)", "work_function_eV": {"r²SCAN+rVV10": 4.94}}, "SiO₂": {"is": "amorphous SiO₂ with 4.1 OH per nm²", "note": "This is one patch of 1.5 nm² of one glass, whose sites differ from each other and from other patches'. It has strained small rings, and hollows about 5 Å deep.", "slab's_band_edges_from_the_vacuum_eV": {"r²SCAN+rVV10": {"highest_filled": -8.15, "lowest_empty": -1.93}, "HSE06-D3(BJ)": {"highest_filled": -9.09, "lowest_empty": -1.75}}}}, "precursor_on_the_clean_surfaces": {"Cu(111)": {"cell": "1.48 nm², 108 atoms before the gas, 3×3 k-points and 540 eV", "whole_molecule": {"held_by": "4 bonds between its Hf and the face's Cu and 2 bonds between its O and the face's Cu", "shortest_distances_Å": {"its Hf to the face's Cu": 2.94, "its O to the face's Cu": 2.05}, "its_most_stretched_bond": "Hf–O, by 10%", "bader_charge_of_the_bound_molecule_e": -0.1, "binding_energy_eV": {"r²SCAN+rVV10": -1.62, "rev-vdW-DF2": -0.87, "optB88-vdW": -1.29, "spread": "0.75 eV (46%)"}, "vibrations": "calculated", "desorption": {"log10_prefactor_per_second_at_250_C": 22.0, "log10_rate_constant_per_second": {"r²SCAN+rVV10": [2.8, 6.5, 8.9], "rev-vdW-DF2": [11.7, "at once", "at once"], "optB88-vdW": [6.7, 9.7, 11.6], "spread": [8.9, null, null]}}}, "fastest_reaction_by_r²SCAN+rVV10_at_250_C": {"equation": "Hf(OtBu)₄ → Hf(OtBu)₃* + OtBu*", "doubts": ["Some of these results are doubtful; see the notes after them."], "sort": "scission of its Hf–OtBu bond", "lengths_at_its_top_Å": {"Hf–O, parting": 3.09}, "bader_charge_of_the_gas's_atoms_at_its_end_e": -0.12, "reaction_energy_eV": {"r²SCAN+rVV10": -1.97, "rev-vdW-DF2": -1.26, "optB88-vdW": -1.66, "spread": "0.71 eV (36%)"}, "vibrations": "calculated", "log10_prefactor_per_second_at_250_C": 13.8, "notes_on_the_results": {"doubts": ["By r²SCAN+rVV10 at 250 °C its product mostly falls back, so its rate rests on the assumed further step, and would be higher if that is quicker, as when its parts move apart on the metal or one of them desorbs.", "On its path the molecule comes near its periodic image, so the values include that contact.", "Its reaction energy is that of a lower form of the product, to which no way was calculated."]}}, "other_reactions": [{"equation": "Hf(OtBu)₄ → C₁₆H₃₅HfO₄* + H*, by C–H scission", "doubts": ["Some of these results are doubtful; see the notes after them."], "r²SCAN+rVV10": {"reaction_energy_eV": -1.03}, "notes_on_the_results": {"doubts": ["Its reaction energy is that of a lower form of the product, to which no way was calculated."]}}]}, "SiO₂": "It isn't given here."}, "inhibitor_on_the_clean_surfaces": {"Cu(111)": {"cell": "1.48 nm², 108 atoms before the gas, 3×3 k-points and 540 eV", "whole_molecule": {"held_by": "1 bond between its O and the face's Cu", "shortest_distances_Å": {"its O to the face's Cu": 2.03}, "bader_charge_of_the_bound_molecule_e": -0.06, "binding_energy_eV": {"r²SCAN+rVV10": -1.35, "rev-vdW-DF2": -1.03, "optB88-vdW": -1.18, "spread": "0.32 eV (24%)"}, "vibrations": "calculated", "desorption": {"log10_prefactor_per_second_at_250_C": 18.6, "log10_rate_constant_per_second": {"r²SCAN+rVV10": [3.2, 6.1, 8.1], "rev-vdW-DF2": [7.0, 9.2, 10.7], "optB88-vdW": [5.2, 7.8, 9.5], "spread": [3.8, 3.1, 2.6]}}}, "fastest_reaction_by_r²SCAN+rVV10_at_250_C": {"equation": "BuPO₃H₂ → O₂P(OH)Bu* + H*, by O–H scission", "doubts": ["Some of these results are doubtful; see the notes after them."], "sort": "scission of its O–H bond", "lengths_at_its_top_Å": {"O–H, parting": 1.41}, "bader_charge_of_the_gas's_atoms_at_its_end_e": -0.98, "reaction_energy_eV": {"r²SCAN+rVV10": -1.81, "rev-vdW-DF2": -1.18, "optB88-vdW": -1.32, "spread": "0.63 eV (35%)"}, "vibrations": "calculated", "log10_prefactor_per_second_at_250_C": 13.1, "notes_on_the_results": {"doubts": ["By r²SCAN+rVV10 at 250 °C its H could return within a second, so its rate holds only if that H is carried off.", "Its reaction energy is that of a lower form of the product, to which no way was calculated."]}}, "other_reactions": [{"equation": "BuPO₃H₂ → C₄H₁₀O₃P* + H*, by C–H scission", "doubts": ["Some of these results are doubtful; see the notes after them."], "r²SCAN+rVV10": {"reaction_energy_eV": -0.74}, "notes_on_the_results": {"doubts": ["Its reaction energy is that of a lower form of the product, to which no way was calculated."]}}]}, "SiO₂": {"cell": "1.45 nm², 101 atoms before the gas, 1×1 k-points and 540 eV", "whole_molecule": {"held_by": "2 hydrogen bonds between its O and the face's H and 2 hydrogen bonds between its H and the face's O", "shortest_distances_Å": {"its O to the face's H": 1.61, "its H to the face's O": 1.77}, "bader_charge_of_the_bound_molecule_e": 0.02, "binding_energy_eV": {"r²SCAN+rVV10": -1.62, "rev-vdW-DF2": -1.52, "optB88-vdW": -1.73, "HSE06-D3(BJ)": -1.7, "ωB97M-V": -1.57, "spread": "0.21 eV (13%)"}, "vibrations": "calculated", "desorption": {"log10_prefactor_per_second_at_250_C": 20.7, "log10_rate_constant_per_second": {"r²SCAN+rVV10": [2.3, 5.8, 8.2], "rev-vdW-DF2": [3.5, 6.8, 9.0], "optB88-vdW": [1.0, 4.8, 7.3], "HSE06-D3(BJ)": [1.3, 5.0, 7.5], "ωB97M-V": [2.9, 6.3, 8.6], "spread": [2.5, 2.0, 1.7]}}}, "fastest_reaction_by_r²SCAN+rVV10_at_250_C": {"equation": "OH* + BuPO₃H₂ → O₂P(OH)Bu* + H₂O", "sort": "condensation of its O–H with the face's O–H group", "lengths_at_its_top_Å": {"O–H, parting": 1.57, "Si–O, parting": 2.0, "H–O, forming": 1.0, "Si–O, forming": 1.71}, "reaction_energy_with_the_by_product_in_the_gas_eV": {"r²SCAN+rVV10": -0.85, "rev-vdW-DF2": -0.8, "optB88-vdW": -0.96, "HSE06-D3(BJ)": -0.97, "ωB97M-V": -0.88, "spread": "0.17 eV (20%)"}, "the_same_with_the_product_settled_to_a_lower_form_which_the_rates_do_not_use_eV": {"r²SCAN+rVV10": -1.06, "rev-vdW-DF2": -1.01, "optB88-vdW": -1.19, "HSE06-D3(BJ)": -1.18, "ωB97M-V": -1.04, "spread": "0.18 eV (17%)"}, "desorption_barrier_of_the_by_product_eV": {"r²SCAN+rVV10": 0.46, "rev-vdW-DF2": 0.36, "optB88-vdW": 0.41, "HSE06-D3(BJ)": 0.38, "ωB97M-V": 0.41, "spread": "0.10 eV (22%)"}, "vibrations": "calculated", "log10_prefactor_per_second_at_250_C": 12.1}, "other_reactions": [{"equation": "BuPO₃H₂ → O₂P(OH)Bu* + H*, by O–H scission, opening one of the face's Si–O bonds", "doubts": ["Some of these results are doubtful; see the notes after them."], "r²SCAN+rVV10": {"reaction_energy_eV": -1.45}, "notes_on_the_results": {"doubts": ["At 250 °C its product mostly falls back.", "Its top has no imaginary vibration among the atoms that were moved, so it's very flat, or needs more of the face to move.", "Its reaction energy is that of a lower form of the product, to which no way was calculated."]}}]}}, "inhibitor_layers": {"Cu(111)": {"form": "a layer of PC₄H₁₀O₃ from BuPO₃H₂, held by O–Cu bonds (BuPO₃H₂ → PC₄H₁₀O₃* + ½ H₂)", "molecules_in_the_cell": 8, "molecules_per_nm2": 5.4, "height_Å": 8.6, "bonds_to_the_face": {"O–Cu": {"for_each_molecule": 2.2, "mean_Å": 2.08}}, "share_of_the_face_hidden_from_above": 1.0, "widest_opening_from_above_Å": 0.0, "widest_opening_with_one_missing_Å": 1.6, "energy_of_adding_the_first_eV": {"r²SCAN+rVV10": -1.5, "rev-vdW-DF2": -1.01, "optB88-vdW": -1.19, "spread": "0.49 eV (33%)"}, "loss_by_heat": {"equation": "C₄H₁₀O₃P* → C₄H₁₀O₂P* + O*", "doubts": ["An acid's layer on a metal may also decompose by C–H scission, which wasn't searched, and so may go far sooner than this.", "Some of these results are doubtful; see the notes after them."], "reaction_energy_eV": {"r²SCAN+rVV10": 2.04, "rev-vdW-DF2": 2.04, "optB88-vdW": 2.11, "spread": "0.07 eV (3%)"}, "vibrations": "calculated and estimated", "notes_on_the_results": {"doubts": ["By r²SCAN+rVV10 at 250 °C its product mostly falls back, so its rate of crossing is an upper limit on its decomposing by this path.", "In C₄H₁₀O₃P* → C₄H₁₀O₂P* + O* nothing was followed to the gas. Its products lie where the path ended, which may be far above their lowest places. So the molecule may decompose nearly as fast as it crosses that top.", "At the top of C₄H₁₀O₃P* → C₄H₉* + HO₃P* one of the face's Cu atoms is pulled 2.8 Å out of it. The top's energy includes that, so it isn't the reaction's on a flat face."]}}, "loss_by_H₂O": {"equation": "C₄H₁₀O₃P* + H₂O → BuPO₃H₂ + OH*", "doubts": ["Some of these results are doubtful; see the notes after them."], "note": "In r²SCAN+rVV10 its top is crossed far faster than this, and the rate is set by the escape of what leaves.", "reaction_energy_with_the_by_product_adsorbed_eV": {"r²SCAN+rVV10": 0.1, "rev-vdW-DF2": 0.28, "optB88-vdW": 0.27, "spread": "0.18 eV (180%)"}, "vibrations": "calculated", "notes_on_the_results": {"doubts": ["This is of H₂O's binding. The face has rearranged under the bound molecule, in that 2 of its Cu–O bonds parted. The binding includes that, and no barrier to it was searched for.", "The layer is crowded, in that its weakest molecule gains 0.6 eV less than a lone one in r²SCAN+rVV10. Any one molecule's loss can relieve that, so a fast loss may only thin the layer."]}}}, "SiO₂": {"form": "a layer of PC₄H₁₀O₃ from BuPO₃H₂, held by O–Si bonds, in place of some of the face's OH (BuPO₃H₂ + OH* → PC₄H₁₀O₃* + H₂O)", "molecules_in_the_cell": 5, "molecules_per_nm2": 3.4, "height_Å": 6.0, "bonds_to_the_face": {"O–Si": {"for_each_molecule": 1.0, "mean_Å": 1.62}}, "hydrogen_bonds": {"the face's O–H to its O": {"for_each_molecule": 0.2, "mean_Å": 1.59}, "its O–H to the face's O": {"for_each_molecule": 0.2, "mean_Å": 1.89}}, "share_of_the_face_hidden_from_above": 0.88, "widest_opening_from_above_Å": 2.2, "widest_opening_with_one_missing_Å": 2.9, "face's_protons_left_in_the_cell": {"O–H": 1}, "energy_of_adding_the_first_eV": {"r²SCAN+rVV10": -1.03, "rev-vdW-DF2": -1.0, "optB88-vdW": -1.17, "HSE06-D3(BJ)": -1.16, "ωB97M-V": -1.01, "spread": "0.17 eV (17%)"}, "loss_by_heat": {"equation": "C₄H₁₀O₃P* + H* → BuPO₃H₂", "doubts": ["Some of these results are doubtful; see the notes after them."], "note": "In r²SCAN+rVV10 its top is crossed far faster than this, and the rate is set by the escape of what leaves.", "reaction_energy_with_the_by_product_in_the_gas_eV": {"r²SCAN+rVV10": 3.76, "rev-vdW-DF2": 3.46, "optB88-vdW": 3.73, "HSE06-D3(BJ)": 3.72, "ωB97M-V": 3.72, "spread": "0.30 eV (8%)"}, "vibrations": "calculated", "notes_on_the_results": {"doubts": ["The layer is crowded, in that its weakest molecule gains 0.4 eV less than a lone one in r²SCAN+rVV10. Any one molecule's loss can relieve that, so a fast loss may only thin the layer.", "At the end of the path of C₄H₁₀O₃P* + H* → BuPO₃H₂, what should leave has given a proton away, and is still bonded to the face's Si. So that state isn't the equation's products, and no energy is given for those on the surface."]}}, "loss_by_H₂O": {"equation": "C₄H₁₀O₃P* + H₂O → BuPO₃H₂ + OH*", "doubts": ["Some of these results are doubtful; see the notes after them."], "vibrations": "calculated", "notes_on_the_results": {"doubts": ["One of its bonds parts where no saddle was located, so its saddle is that of another stage.", "The layer is crowded, in that its weakest molecule gains 0.4 eV less than a lone one in r²SCAN+rVV10. Any one molecule's loss can relieve that, so a fast loss may only thin the layer."]}}}}, "precursor_on_a_full_layer": {"Cu(111)": {"cell": "1.48 nm², with 252 atoms in the slab and its layer, 2×2 k-points and a cutoff of 540 eV", "not_searched": ["The products of an attack at the O that anchors the inhibitor, with a ligand going to the face's Cu didn't keep their bonds as DFT relaxed them."], "whole_molecule": {"held_by": "no bond or hydrogen bond, going by distances", "shortest_distances_Å": {"its H to an inhibitor's H": 2.22}, "height_of_its_Hf_above_the_undisturbed_layer's_highest_heavy_atom_Å": 4.6, "bader_charge_of_the_bound_molecule_e": 0.01, "binding_energy_eV": {"r²SCAN+rVV10": -0.64, "rev-vdW-DF2": -0.52, "optB88-vdW": -0.92, "spread": "0.40 eV (62%)"}, "vibrations": "estimated", "desorption": {"log10_rate_constant_per_second": {"r²SCAN+rVV10": ["at once", "at once", "at once"], "rev-vdW-DF2": ["at once", "at once", "at once"], "optB88-vdW": [11.2, "at once", "at once"]}}}}, "SiO₂": {"cell": "1.45 nm², with 181 atoms in the slab and its layer, 1×1 k-points and a cutoff of 540 eV", "doubts": ["Some of these results are doubtful; see the notes after them."], "whole_molecule": {"held_by": "no bond or hydrogen bond, going by distances", "shortest_distances_Å": {"its H to an inhibitor's O": 2.44}, "height_of_its_Hf_above_the_undisturbed_layer's_highest_heavy_atom_Å": 1.4, "bader_charge_of_the_bound_molecule_e": 0.03, "binding_energy_eV": {"r²SCAN+rVV10": -1.07, "rev-vdW-DF2": -1.03, "optB88-vdW": -1.55, "HSE06-D3(BJ)": -1.1, "ωB97M-V": -1.18, "spread": "0.52 eV (49%)"}, "vibrations": "estimated", "desorption": {"log10_prefactor_per_second_at_250_C": 20.8, "log10_rate_constant_per_second": {"r²SCAN+rVV10": [10.7, 12.7, "at once"], "rev-vdW-DF2": [11.3, "at once", "at once"], "optB88-vdW": [5.0, 8.0, 10.1], "HSE06-D3(BJ)": [10.4, 12.4, "at once"], "ωB97M-V": [9.4, 11.6, 13.1], "spread": [6.3, null, null]}}}, "notes_on_the_results": {"doubts": ["The bound precursor comes within 2.8 Å of its periodic image, so its energy includes that contact."]}}}, "precursor_on_a_layer_with_one_molecule_missing": {"Cu(111)": {"cell": "1.48 nm², with 234 atoms in the slab and its layer, 2×2 k-points and a cutoff of 540 eV", "whole_molecule": {"held_by": "no bond or hydrogen bond, going by distances", "shortest_distances_Å": {"its C to an inhibitor's H": 2.68}, "height_of_its_Hf_above_the_undisturbed_layer's_highest_heavy_atom_Å": 3.5, "bader_charge_of_the_bound_molecule_e": 0.02, "binding_energy_eV": {"r²SCAN+rVV10": -0.77, "rev-vdW-DF2": -0.66, "optB88-vdW": -1.11, "spread": "0.45 eV (58%)"}, "vibrations": "estimated", "desorption": {"log10_rate_constant_per_second": {"r²SCAN+rVV10": [12.9, "at once", "at once"], "rev-vdW-DF2": ["at once", "at once", "at once"], "optB88-vdW": [8.9, 11.2, 12.7]}}}, "notes_on_the_results": {"doubts": ["The search met a form of the layer that lies 0.76 eV below the one that it was given, and its energies count from that."]}}, "SiO₂": {"cell": "1.45 nm², with 165 atoms in the slab and its layer, 1×1 k-points and a cutoff of 540 eV", "whole_molecule": {"held_by": "bonding of its Hf to an inhibitor's O and hydrogen bonding of its O to the face's H", "shortest_distances_Å": {"its O to the face's H": 2.25, "its Hf to an inhibitor's O": 2.35}, "height_of_its_Hf_above_the_undisturbed_layer's_highest_heavy_atom_Å": -2.7, "bader_charge_of_the_bound_molecule_e": 0.02, "binding_energy_eV": {"r²SCAN+rVV10": -1.21, "rev-vdW-DF2": -0.84, "optB88-vdW": -1.73, "HSE06-D3(BJ)": -1.07, "ωB97M-V": -1.55, "spread": "0.89 eV (74%)"}, "vibrations": "estimated", "desorption": {"log10_rate_constant_per_second": {"r²SCAN+rVV10": [10.7, "at once", "at once"], "rev-vdW-DF2": ["at once", "at once", "at once"], "optB88-vdW": [4.6, 8.2, 10.7], "HSE06-D3(BJ)": [12.4, "at once", "at once"], "ωB97M-V": [6.7, 9.9, 12.1]}}}, "fastest_reaction_by_r²SCAN+rVV10_at_250_C": {"equation": "[C₄H₉O₃P]H* + Hf(OtBu)₄ → [C₄H₉O₃P]Hf(OtBu)₃* + tBuOH, where the inhibitor's group is in square brackets", "doubts": ["Some of these results are doubtful; see the notes after them."], "sort": "an attack at the inhibitor's own O–H", "reaction_energy_with_the_by_product_in_the_gas_eV": {"r²SCAN+rVV10": -1.35, "rev-vdW-DF2": -1.09, "optB88-vdW": -1.57, "HSE06-D3(BJ)": -1.34, "ωB97M-V": -1.58, "spread": "0.49 eV (36%)"}, "desorption_barrier_of_the_by_product_eV": {"r²SCAN+rVV10": 0.84, "rev-vdW-DF2": 0.64, "optB88-vdW": 0.92, "HSE06-D3(BJ)": 0.68, "ωB97M-V": 1.0, "spread": "0.36 eV (43%)"}, "vibrations": "estimated", "notes_on_the_results": {"doubts": ["No barrier was found on the path to its product, so its rate is an upper limit.", "That nothing hinders its way from the gas is the learned potential's finding alone.", "Its product's acid group has another O that could also bond to the Hf. That chelate wasn't searched for, and may be lower."]}}}}, "comparison": {"about": "These are calculated steps on ideal slabs, and no forecast of whether or where a film grows, even where the methods agree. A rule that we built on such steps called 22 of 50 published cases of selective deposition rightly (44%), where always saying “no selectivity” gets 25. What follows comes from the same states as the rates above. The precursor's uptake is how often an empty site gains it for at least a second. Where the bound molecule stays that long, every collision is assumed to count, less any that a calculated saddle before that state turns back. Otherwise it's the collisions times the chance of its likeliest reaction that leaves its central atom there. It has a range where a product can fall back or carry that atom off, or where the whole molecule, if it ignored its neighbours, would fill most sites but leaves within a second, as the further step that uses that state up takes a second or no time. Where r²SCAN+rVV10 has a by-product leave within that second, its calculated exit is the further step, and gives no range. By our own criterion the inhibitor stays where a lone molecule takes the layer's form within 100 s at 100 Pa, and then can't return to the gas within a second. A form that loses an H to a metal, or an acidic one to a bare metallic nitride's N or a metal's adsorbed O (whose hop to the metal is assumed), stays instead unless it's over 0.2 eV uphill in free energy, with that H adsorbed or gone as H₂ at 0.1 Pa, and always where we lack the H's energy. The layer is then taken to be complete, unless heat removes one of its molecules, or takes one over the top of a scission on a metal (other than a β hydrogen's), within a second, which may only thin it, and the precursor then has no rate. Nor has it where a form that wouldn't last crosses such a top, or loses one of two fragments other than H, sooner than it returns to the gas. Otherwise, where no form stays the surface is taken to be clean, though a few molecules may still break there, and where only another form does, whose layer wasn't calculated, the precursor has no rate. A layer is full by our own cut-off on what a further molecule gains, and a missing molecule's site is as it was before the inhibitor came. Further bonds, cross-links and reactions of a molecule's leftover ligands are left out, and only a few sorts of loss were searched. A form that has given off a by-product is assumed not to return, though on a hydroxylated oxide it might, by taking a neighbouring OH's proton.", "the_inhibitor's_fate": {"Cu(111)": {"note": "These leave out a possible way of decomposing, which wasn't searched.", "r²SCAN+rVV10": ["stays", "stays", "stays"], "rev-vdW-DF2": ["stays but may not fill its layer", "stays but may not fill its layer", "stays but may not fill its layer"], "optB88-vdW": ["stays", "stays", "stays but may not fill its layer"]}, "SiO₂": {"r²SCAN+rVV10": ["stays", "stays", "stays"], "rev-vdW-DF2": ["stays", "stays", "stays"], "optB88-vdW": ["stays", "stays", "stays"], "HSE06-D3(BJ)": ["stays", "stays", "stays"], "ωB97M-V": ["stays", "stays", "stays"]}}, "at_250_C": {"the inhibitor": "By r²SCAN+rVV10, on Cu(111) the inhibitor stays, and on SiO₂ it stays. On Cu(111) the layer's form lasts only if the H that it loses is carried off. On Cu(111) the layer may decompose far sooner than calculated, by a scission that wasn't searched."}}, "run_times": {"about": "Measured hours of all the calculations that this pair draws on, most of which other records share. A card is a GPU.", "programs": ["dft", "dft", "PET-MAD-S 1.6.0", "dft-python", "simple-dftd3 1.7"], "r²SCAN+rVV10": {"core_hours": 4096.91}, "rev-vdW-DF2": {"core_hours": 390.86}, "optB88-vdW": {"core_hours": 504.59}, "HSE06-D3(BJ)": {"core_hours": 46.18, "card_hours": 0.15}, "ωB97M-V": {"core_hours": 138.33, "card_hours": 0.3}, "searches, and other runs": {"core_hours": 1662.34, "card_hours": 0.25}}}